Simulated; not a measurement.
{"formula": "La10Se19", "space_group": "P4_2/n", "property": "point defect", "of": {"defect": "Se vacancy", "site": ["Se", "8g", 0.0708, 0.6145, 0.7492]}, "method": {"name": "HSE06 supercell at one k-point, with the atoms held where r²SCAN+rVV10 left them after a search in PBEsol, and corrected for its size", "program": "VASP 6.6.1, with our DFT code for the band gap and the permittivities, our DFT code for the step to the valence-band top, and pydefect 0.10.1 for the correction", "known_error": "Seven anion vacancies' levels were 0.5 eV from measured ones on average. Any check of this hybrid's levels against measurement, here or in the notes, used r²SCAN's step from the supercell's highest filled level to the valence-band top. None was repeated with the hybrid's own step, which is used here. That step is calculated in our DFT code, and is taken to be the same in VASP."}, "caution": "Some of these results are doubtful; see the notes after them.", "structure": {"origin_choice": 2, "cell": {"a": 9.462, "c": 17.107}, "sites": [["La", "4e", 0.75, 0.25, 0.1153], ["La", "8g", 0.043, 0.1528, 0.3795], ["La", "8g", 0.0543, 0.1482, 0.8964], ["Se", "2a", 0.25, 0.25, 0.25], ["Se", "4e", 0.75, 0.25, 0.4341], ["Se", "8g", 0.028, 0.6786, 0.2504], ["Se", "8g", 0.0486, 0.1522, 0.0736], ["Se", "8g", 0.0525, 0.1488, 0.5631], ["Se", "8g", 0.0708, 0.6145, 0.7492]], "relaxed_in": "r²SCAN+rVV10", "starting_structure": "a calculated one from the Materials Project"}, "values": {"host_band_gap_eV": 1.05, "stable_charges": [2, 0], "further_charges_may_be_stable": true, "transition_levels": [{"charges": "+2/0", "above_valence_band_eV": null, "below_conduction_band_eV": null}]}, "ground_state": {"method": "r²SCAN+rVV10", "program": "our DFT code", "energy_above_hull_meV_per_atom": 0, "magnetic_order": "none"}, "notes_on_the_results": {"notes": ["Charges from +2 to −2 were calculated, in a supercell of 58 atoms whose images lie 9.5 Å apart. There, at one mean-value k-point, away from Γ, VASP relaxed 14 defect structures with PBEsol, and then, with r²SCAN+rVV10, the best at each charge that the defect held. A relaxation stops, often at its first step in the second functional, once it is predicted to gain under 4 meV more in the first or 8 meV in the second, and that gain is counted. One that runs out of steps may have up to 50 meV left. The size correction (after Kumagai and Oba) uses a static permittivity of 16 to 29 by axis. Of three sites it is on the one that is lowest at a charge of 0, by 0.62 and 2.42 eV in PBEsol. Its other charges were started only there, and on another site its levels may differ. Of the six sites that Se has, only three were calculated.", "VASP then ran HSE06 on five of the defect's structures and on the perfect cell, with the atoms held. Those are the states that were stable in r²SCAN or might become so, and the hybrid hasn't tested any other charge. The valence-band top is the perfect cell's highest level, moved by HSE06's own step from its k-point to the true top, and the gap of 1.0 eV is HSE06's by our DFT code. The step from the perfect cell's highest filled level to the valence-band top is 0.23 eV, by two HSE06 runs in our DFT code on r²SCAN+rVV10's structures: the perfect supercell at its one k-point, and the crystal's own cell on a k-mesh. Having only one k-point shifts that level, usually downwards through the exact exchange, and counting the step from it cancels that error.", "As the Fermi level rises through the gap, the defect's charge seems to go from +2 to 0. It isn't known whether the defect can turn negative.", "At a charge of 0, its 2 nearest Se (at first 2.51 to 2.93 Å away) move by up to 0.4 Å inwards, and its nearest La (at first 3.05 Å away) moves about 0.05 Å inwards. At a charge of +2, its 2 nearest Se (at first 2.51 to 2.93 Å away) move by up to 0.5 Å outwards and 0.1 Å inwards, and its nearest La (at first 3.05 Å away) moves about 0.05 Å inwards, and two Se have formed a bond of 2.52 Å.", "Much of the conduction-band bottom lies on La, whose 4f levels r²SCAN+rVV10 misplaces, so the defect's levels are less sure than usual.", "The study in r²SCAN has these doubts, which the hybrid hasn't tested. A separate search, for the crystal's doping limits, found this defect lower, with a formation energy at the valence-band top of −0.42 eV at a charge of +2, though perhaps on another site. So a stable charge or a level may be missing or wrong here.", "At some charges this defect may have a lower structure than the one that is described here, on this site or another. So the values that this is likeliest to change aren't given, and the others are for the structures that were found.", "The remaining notes are on the crystal's structure and ground state.", "At its size, the gap in r²SCAN+rVV10 is typically 20 to 40% too narrow, by our tests, and can be under half the real one."]}, "run_times": {"this_property": ["Our DFT code, r²SCAN single point, 2 runs (58 atoms): 16 s (8 k-points) and 30 s (36 k-points) on 16 vCPUs (AMD EPYC).", "Our DFT code, r²SCAN single point with band energies, 6 runs (58 atoms, 18 k-points): from 30 s (bands at 4 k-points) to 71 s (bands at 25 k-points) on 16 vCPUs, summing to 5.2 min.", "Our DFT code, HSE06 single point with band energies (58 atoms, 4 k-points, bands at 2 k-points): 34 min on 32 vCPUs (AMD EPYC).", "Our DFT code, r²SCAN DFPT Γ-point phonons, permittivity and Born charges with their ground state (58 atoms, 18 k-points, further k-points of its own for the field's response): 15 min on 16 vCPUs (AMD EPYC).", "pydefect, finite-size charge corrections, 18 runs: 2 to 3 s each on 4 vCPUs (AMD EPYC), summing to 43 s.", "Our DFT code, HSE06 single point of the perfect supercell for the step to the valence-band top (58 atoms, 1 k-point): 42 s on 16 vCPUs (Intel Xeon).", "Our DFT code, HSE06 single point with band edges for the step to the valence-band top (58 atoms, 18 k-points): 4.4 min on 16 vCPUs (Intel Xeon).", "Its runs, timed or not, include those on the perfect crystal, and the semilocal search for the defect's structures."]}}